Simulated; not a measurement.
{"formula": "Ca2HfVO6", "space_group": "P2_1/c", "property": "Bader charges", "method": {"name": "r²SCAN+U (U = 1 eV on V), with Bader's analysis of the density", "program": "our DFT code", "known_error": "In our tests on over 100 crystals, our DFT code's and VASP's mean charges of an element differed by 0.01 e in the median, and by about 0.3 e at most, in perchlorates, where our DFT code's match a calculation with all the electrons."}, "notes": ["A Bader charge is not an oxidation state: in a salt it's usually smaller, and in an alloy it also counts how the atoms share the space.", "Our own script averages the atoms' charges, and gives any maximum of the density on a bond between two like atoms of a non-metal or metalloid to those atoms.", "The values leave out spin–orbit coupling.", "The remaining notes are on the crystal's structure and ground state.", "r²SCAN+U can choose the wrong magnetic order, or give one to a crystal that really has none.", "A U can give moments to a compound with one d electron that really has none, as it does the metal SrVO₃, and VO₂, whose ions really pair."], "structure": {"cell": {"a": 5.431, "b": 5.534, "c": 9.508, "beta": 124.76}, "sites": [["Ca", "4e", 0.259, 0.0457, 0.7494], ["Hf", "2a", 0, 0, 0], ["V", "2d", 0.5, 0, 0.5], ["O", "4e", 0.1696, 0.0268, 0.2559], ["O", "4e", 0.2568, 0.6996, 0.0469], ["O", "4e", 0.354, 0.2185, 0.0441]], "relaxed_in": "r²SCAN+U (U = 1 eV on V)", "starting_structure": "a calculated one from the Alexandria database"}, "values": {"mean_charges_e": {"Ca": 1.6, "Hf": 2.65, "V": 2.25, "O": -1.35}, "mean_basin_volumes_Å3": {"Ca": 11.5, "Hf": 9.7, "V": 6.8, "O": 13.0}}, "ground_state": {"method": "r²SCAN+U", "program": "our DFT code", "energy_above_hull_meV_per_atom": 26, "magnetic_order": "ferromagnetic"}, "run_times": {"this_property": ["Our DFT code, r²SCAN+U single point with Bader charges (20 atoms, 192 k-points, spin-polarised): 54 s on 16 vCPUs (AMD EPYC)."]}}